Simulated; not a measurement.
{"formula": "SrGeV2O8", "space_group": "C2/m", "property": "relaxed structure and formation energy", "method": {"name": "r²SCAN", "program": "dft", "known_error": "On oxides and halides in our tests, it missed measured formation enthalpies by 0.07 eV per atom and volumes by 1% on average. Its competing phases and elements may have used any of our builds. Put on one zero, their energies agreed within 0.13 meV per atom in nine of ten, but about one magnetic run in fifty ended in another state."}, "notes": ["A learned potential took the relaxation's first steps, and DFT finished it. No distortion of lower symmetry was looked for, except any that an order of spins or orbitals brings, so the crystal may be unstable against one.", "The hull is built from a list of measured and predicted phases of these elements, in the same method. Most of those were relaxed by a learned potential and then loosely by DFT, which in a few left the potential's cell as it was.", "In our tests the cohesive energies of 22 transition metals missed by 0.4 eV per atom on average, and a compound carries its elements' errors in proportion.", "A label such as O1 counts that element's sites, in the structure's order.", "In our tests on thirteen oxides of pentavalent V, the gap in r²SCAN was from 13% narrower than the measured one to 30% wider, and more often wider."], "values": {"formation_energy_eV_per_atom": -2.574, "energy_above_hull_meV_per_atom": 5, "cohesive_energy_eV_per_atom": 5.72, "band_gap_eV": 3.43, "gap_is_direct": false, "least_direct_gap_eV": 3.75, "density_g_per_cm3": 3.93, "volume_Å3_per_atom": 13.74, "magnetic_order": "none", "dimensions_of_bonding": 3, "is_polar": false, "nearest_neighbours_Å": {"V–O": 1.65, "Ge–O": 1.86, "Sr–O": 2.57}, "neighbours": {"Sr": "10 O (4 at 2.57, 2 at 2.62 and 4 at 3.25 Å) [2 more O at 3.84 Å]", "Ge": "6 O (2 at 1.86 and 4 at 1.89 Å) [GeO₆ octahedron, angles 87 to 93°]", "V": "4 O (1 at 1.65, 1 at 1.68 and 2 at 1.76 Å) [VO₄ tetrahedron]", "O1": "1 V at 1.68 Å and 1 Ge at 1.86 Å (V–O–Ge 144°)", "O2": "1 V at 1.65 Å and 3 Sr (1 at 2.62 and 2 at 3.25 Å)", "O3": "1 V at 1.76 Å, 1 Ge at 1.89 Å (V–O–Ge 134°) and 1 Sr at 2.57 Å"}, "shortest_distances_of_other_pairs_Å": {"Ge–V": 3.35, "Sr–Ge": 3.58, "Sr–V": 3.59, "V–V": 3.8}, "lowest_mixture_of_other_formulas": [{"formula": "SrV2O6", "space_group": "Pnma", "share_of_atoms": 0.75, "formation_energy_eV_per_atom": -2.821, "structure_is_from": "the Materials Project"}, {"formula": "GeO2", "space_group": "P4_2/mnm", "share_of_atoms": 0.25, "formation_energy_eV_per_atom": -1.818, "structure_is_from": "the Materials Project"}], "energy_above_that_mixture_meV_per_atom": -4}, "structure": {"cell": {"a": 8.369, "b": 5.515, "c": 7.156, "beta": 92.83}, "sites": [["Sr", "2a", 0, 0, 0], ["Ge", "2c", 0, 0, 0.5], ["V", "4i", 0.3696, 0, 0.7102], ["O", "4i", 0.2214, 0, 0.5422], ["O", "4i", 0.3025, 0, 0.9228], ["O", "8j", 0.0162, 0.2351, 0.3101]], "relaxed_in": "r²SCAN", "before_relaxation": {"source": "a calculated one, made by putting other elements into a structure from the Materials Project or the Crystallography Open Database and relaxing it with the learned potential PET-OMat", "space_group": "C2/m", "cell": {"a": 8.615, "b": 5.601, "c": 7.249, "beta": 91.6}, "sites": [["Sr", "2a", 0, 0, 0], ["Ge", "2c", 0, 0, 0.5], ["V", "4i", 0.3635, 0, 0.7107], ["O", "4i", 0.2162, 0, 0.5457], ["O", "4i", 0.2958, 0, 0.9257], ["O", "8j", 0.0224, 0.2342, 0.3088]]}}, "notes_on_the_results": {"notes": ["Through its 10 O, Sr shares edges with 6 Sr, 2 Ge and 4 V, and corners with 2 V. Through its 6 O, Ge shares edges with 2 Sr, and corners with 6 V. Through its 4 O, V shares edges with 2 Sr, and corners with 1 Sr and 3 Ge.", "The formation energy is relative to fcc Sr (ferromagnetic in r²SCAN, unlike the real metal; the moments lower that metal by about 8 meV per Sr atom), diamond Ge, bcc V and O₂ molecules.", "The crystal lies 5 meV per atom above another structure of this formula, one built by analogy with a form of SrGeP₂O₈, in space group C2/c. That structure has a formation energy of −2.579 eV per atom and 13.7 Å³ per atom, and is listed with 24 atoms in its primitive cell. On its own mesh of k-points, that structure's gap is 3.5 eV in r²SCAN.", "No moments survive from a start with parallel spins.", "The band gap is indirect, from the zone-boundary point k = (0, 0, 0.5) to a point near k = (0.01, 0.65, 0.03). The least direct gap lies at the zone-boundary point k = (0, 0, 0.5). Here k is in the reciprocal axes of the conventional cell."]}, "run_times": {"relaxation_and_ground_state": ["r²SCAN single point, 2 runs (12 atoms): 8 s (64 k-points, spin-polarised) and 28 s (240 k-points) on 4 vCPUs (AMD EPYC).", "r²SCAN relaxation (12 atoms, 64 k-points, 8 steps): 51 s on 4 vCPUs (AMD EPYC 7571).", "r²SCAN single point with band energies, 3 runs (12 atoms, 64 k-points): from 4 s (bands at 15 k-points) to 16 s (bands at 114 k-points) on 4 vCPUs, summing to 26 s.", "Together these used 7.5 vCPU-minutes."]}}